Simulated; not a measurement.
{"formula": "YN", "space_group": "Fm-3m", "property": "relaxed structure and ground state", "method": {"name": "PBEsol", "program": "dft", "in_general": "The crystal is relaxed with density functional theory in a plane-wave PAW code, using PBEsol, a GGA functional, with spin. DFT starts from a learned potential's guess (PET-MAD or PET-OMat) where that lies near the starting structure, and from the starting structure too where the guess goes far. A few collinear magnetic orders are tried wherever a moment survives, and the relaxation keeps the starting symmetry unless such an order lowers it. All this is at 0 K, for perfectly ordered crystals, without zero-point energy, spin–orbit coupling, a Hubbard U or long-range dispersion forces."}, "values": {"volume_Å3_per_atom": 14.32, "density_g_per_cm3": 5.97, "formation_energy_eV_per_atom": -1.849, "band_gap_eV": 0.08, "least_direct_gap_eV": 0.45, "magnetic_order": "none"}, "structure": {"cell": {"a": 4.856}, "sites": [["Y", "4a", 0, 0, 0], ["N", "4b", 0.5, 0.5, 0.5]], "relaxed_in": "PBEsol", "starting_structure": "a measured one from the Crystallography Open Database", "before_relaxation": {"space_group": "Fm-3m", "cell": {"a": 4.894}, "sites": [["Y", "4a", 0, 0, 0], ["N", "4b", 0.5, 0.5, 0.5]]}}, "measured": ["Measured at an unlisted temperature: a = 4.894 Å (High Temperatures-High Pressures 22, 453, 1990; COD 1538753). The relaxed volume is 2.3% smaller."], "notes_on_the_results": {"notes": ["Relaxed YN: space group Fm-3m, 2 atoms in the primitive cell, 14.32 Å³ per atom, 5.97 g/cm³", "Neighbours: Y has 6 N at 2.43 Å and 12 Y at 3.43 Å [YN₆ octahedron]. N has 6 Y at 2.43 Å.", "Formation energy: −1.849 eV per atom, from hcp Y (space group P6_3/mmc) and N₂ molecules.", "Magnetism: no moments. No lower state came from starting with parallel spins.", "Band gap (PBEsol): 0.08 eV, indirect, from Γ to X. The least direct gap is 0.45 eV, at X."]}, "run_times": {"this_calculation": ["PBEsol single point, 5 runs (2 atoms): from 1 s (7×7×7 k-mesh, spin-polarised) to 2 s (12×12×12 k-mesh, spin-polarised, light settings) on 4 vCPUs (AMD EPYC), summing to 6 s.", "PBEsol relaxation, 2 runs (2 atoms): 2 s (9×9×9 k-mesh, 5 steps) and 4 s (19×19×19 k-mesh, 4 steps) on 4 vCPUs (AMD EPYC).", "PBEsol single point with band energies, 2 runs (2 atoms, 12×12×12 k-mesh): 1 s (bands at 13 k-points) and 2 s (bands at 233 k-points) on 4 vCPUs (AMD EPYC).", "Together these used 60 vCPU-seconds."]}}